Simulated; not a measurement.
{"formula": "BaAg(SO4)2", "space_group": "P-1", "property": "altermagnetism and spin splitting", "method": {"name": "r²SCAN", "program": "dft", "known_error": "Its classing of a given order agreed with a second analysis for all 137 antiferromagnets in our tests, so it is as sure as the calculated order and structure."}, "notes": ["These values belong to the calculated collinear order, which may well not be the real one, and another order would have others.", "In the calculated order, spins are opposed in all of the Ag–Ag pairs at 4.92 Å and in none at 5.02 Å. The real crystal's pattern can be another.", "The remaining notes are on the crystal's structure and ground state.", "r²SCAN can choose the wrong magnetic order, or give one to a crystal that really has none."], "caution": "The crystal's structure or ground state is in some doubt; see the notes after the results.", "structure": {"cell": {"a": 4.922, "b": 5.02, "c": 7.963, "alpha": 87.28, "beta": 72.91, "gamma": 61.12}, "sites": [["Ag", "1a", 0, 0, 0], ["Ba", "1g", 0, 0.5, 0.5], ["S", "2i", 0.4781, 0.7736, 0.2454], ["O", "2i", 0.1926, 0.2509, 0.815], ["O", "2i", 0.2431, 0.0442, 0.179], ["O", "2i", 0.3629, 0.8302, 0.4418], ["O", "2i", 0.4929, 0.4916, 0.1918]], "relaxed_in": "r²SCAN", "starting_structure": "a calculated one from the Alexandria database"}, "values": {"is_altermagnet": false, "largest_spin_moment_within_a_sphere_μB": 0.5}, "ground_state": {"method": "r²SCAN", "program": "dft", "energy_above_hull_meV_per_atom": 25, "magnetic_order": "antiferromagnetic"}, "notes_on_the_results": {"notes": ["It isn't an altermagnet, since a translation takes one spin's atoms to the other's, which makes the two spins' bands the same at every k-point. None of the orders that were searched is one.", "The remaining notes are on the crystal's structure and ground state.", "The crystal's relaxation began in space group R-3 with 12 atoms in the primitive cell, and didn't keep that symmetry.", "Without a U, the gap in r²SCAN of a compound with moments on an open d shell can be several times too narrow."]}}